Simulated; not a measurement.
{"material": "Nb5B6", "structure_type": "space group Cmmm", "space_group": "Cmmm (65)", "method": "Plane-wave PAW DFT, on a perfect, fully ordered crystal. r²SCAN, PBEsol and RPBE each relaxed it at 0 K within its space group, and searched its primitive cell for a lower electronic or magnetic state. Each keeps its own lattice. The main method is r²SCAN, whose lattice and moments any further method takes, with no such search. Spin–orbit coupling is left out unless it's named. Each film or square line is a flawless single crystal at 295 K, with the bulk's bands, and with walls that are assumed to scatter every electron diffusely. Grain boundaries, liners, surface states and confinement are left out, so the narrowest widths only show that model's limit. It's solved in the relaxation-time approximation, in which each state takes the transport time of the nearest patch of the Fermi surface in the bulk's full Boltzmann solution for scattering by phonons. A mean is over 192 evenly spread orientations, as for long grains in series.", "lab_check": "This model passed its lab check on elemental metals' films. With diffuse faces the main method differed from 16 measured rises in resistivity of thin single-crystal films, of 6 elemental metals and nearly all from one laboratory, by 39% on average (12 too low), where our limit for passing is 50%, and gave about half of the one magnet's. It differed from 12 less certain values by a factor of 1.5 on average. An earlier study of this model missed a stricter limit on more films. Lines are unchecked. No compound has a firm check.", "conventional_cell_by_method": {"r²SCAN": {"a_A": 3.1541, "b_A": 22.8018, "c_A": 3.3053}, "PBEsol": {"a_A": 3.1403, "b_A": 22.6864, "c_A": 3.2821}, "RPBE": {"a_A": 3.173, "b_A": 22.9452, "c_A": 3.3263}}, "primitive_cell_in_r²SCAN": {"vectors_A": [[1.5771, -11.4009, 0.0], [1.5771, 11.4009, 0.0], [0.0, 0.0, 3.3053]], "fractional_sites": [["Nb", 0.0, 0.0, 0.0], ["Nb", 0.6142, 0.3858, 0.0], ["Nb", 0.3858, 0.6142, 0.0], ["Nb", 0.8057, 0.1943, 0.5], ["Nb", 0.1943, 0.8057, 0.5], ["B", 0.7274, 0.2726, 0.0], ["B", 0.2726, 0.7274, 0.0], ["B", 0.9183, 0.0817, 0.5], ["B", 0.0817, 0.9183, 0.5], ["B", 0.5396, 0.4604, 0.5], ["B", 0.4604, 0.5396, 0.5]]}, "largest_difference_from_a_fuller_solution_on_the_Cartesian_axes_at_5_to_20_nm_percent": {"r²SCAN": 1.3, "PBEsol": 0.9, "RPBE": 1.2, "r²SCAN with spin–orbit coupling": 0.9}, "widths_nm": [2, 3, 4, 5, 7, 10, 15, 20, 30, 50], "mean_resistivity_uohm_cm": {"r²SCAN": {"bulk": 12.2, "film": [39.6, 31.5, 27.1, 24.4, 21.1, 18.4, 16.3, 15.2, 14.2, 13.3], "line": [74.3, 54.0, 43.6, 37.4, 30.1, 24.6, 20.3, 18.2, 16.1, 14.4]}, "PBEsol": {"bulk": 11.2, "film": [37.8, 29.9, 25.7, 23.0, 19.8, 17.2, 15.2, 14.1, 13.1, 12.3], "line": [71.9, 52.0, 41.9, 35.8, 28.7, 23.3, 19.1, 17.0, 14.9, 13.3]}, "RPBE": {"bulk": 12.9, "film": [40.7, 32.4, 27.9, 25.1, 21.8, 19.1, 17.0, 15.9, 14.8, 14.0], "line": [75.5, 54.9, 44.5, 38.2, 30.9, 25.3, 21.0, 18.8, 16.7, 15.1]}, "r²SCAN with spin–orbit coupling": {"bulk": 12.5, "film": [40.2, 32.0, 27.5, 24.8, 21.4, 18.8, 16.6, 15.5, 14.5, 13.6], "line": [75.3, 54.7, 44.2, 37.9, 30.6, 25.0, 20.7, 18.5, 16.4, 14.7]}}, "least_and_most_of_the_orientations_tried_in_r²SCAN_uohm_cm": {"film": {"5 nm": [19.1, 30.8], "10 nm": [15.2, 22.4], "20 nm": [13.0, 17.9]}, "line": {"5 nm": [31.8, 44.5], "10 nm": [21.2, 28.8], "20 nm": [15.8, 20.9]}}, "by_top_face_in_r²SCAN_uohm_cm": {"(001), with the current along [100]": {"film": {"5 nm": 22.4, "10 nm": 16.8, "20 nm": 13.7}, "line": {"5 nm": 31.8, "10 nm": 21.2, "20 nm": 15.8}}, "(001), with the current at right angles to [100]": {"film": {"5 nm": 23.4, "10 nm": 17.8, "20 nm": 14.9}, "line": {"5 nm": 33.2, "10 nm": 22.6, "20 nm": 17.3}}, "(100), with the current along [001]": {"film": {"5 nm": 30.8, "10 nm": 22.4, "20 nm": 17.9}, "line": {"5 nm": 43.4, "10 nm": 28.5, "20 nm": 20.8}}, "(100), with the current at right angles to [001]": {"film": {"5 nm": 22.5, "10 nm": 17.4, "20 nm": 14.7}, "line": {"5 nm": 33.1, "10 nm": 22.6, "20 nm": 17.3}}, "(010), with the current along [100]": {"film": {"5 nm": 19.1, "10 nm": 15.2, "20 nm": 13.0}, "line": {"5 nm": 31.8, "10 nm": 21.2, "20 nm": 15.8}}, "(010), with the current at right angles to [100]": {"film": {"5 nm": 24.6, "10 nm": 19.5, "20 nm": 16.5}, "line": {"5 nm": 43.4, "10 nm": 28.5, "20 nm": 20.8}}, "(110), with the current along [001]": {"film": {"5 nm": 30.6, "10 nm": 22.3, "20 nm": 17.8}, "line": {"5 nm": 43.4, "10 nm": 28.5, "20 nm": 20.8}}, "(110), with the current at right angles to [001]": {"film": {"5 nm": 22.8, "10 nm": 17.6, "20 nm": 14.8}, "line": {"5 nm": 34.0, "10 nm": 22.9, "20 nm": 17.3}}, "(101), with the current along [10-1]": {"film": {"5 nm": 23.1, "10 nm": 17.8, "20 nm": 15.0}, "line": {"5 nm": 33.9, "10 nm": 23.1, "20 nm": 17.5}}, "(101), with the current at right angles to [10-1]": {"film": {"5 nm": 22.3, "10 nm": 17.3, "20 nm": 14.7}, "line": {"5 nm": 33.0, "10 nm": 22.6, "20 nm": 17.2}}, "(011), with the current along [100]": {"film": {"5 nm": 22.3, "10 nm": 16.7, "20 nm": 13.7}, "line": {"5 nm": 31.8, "10 nm": 21.2, "20 nm": 15.8}}, "(011), with the current at right angles to [100]": {"film": {"5 nm": 23.4, "10 nm": 17.8, "20 nm": 14.9}, "line": {"5 nm": 33.5, "10 nm": 22.8, "20 nm": 17.3}}, "(111), with the current along [10-1]": {"film": {"5 nm": 23.0, "10 nm": 17.8, "20 nm": 15.0}, "line": {"5 nm": 33.9, "10 nm": 23.1, "20 nm": 17.5}}, "(111), with the current at right angles to [10-1]": {"film": {"5 nm": 22.5, "10 nm": 17.4, "20 nm": 14.7}, "line": {"5 nm": 33.4, "10 nm": 22.7, "20 nm": 17.2}}}, "mean_resistivity_of_a_10_nm_line": {"range_across_methods_as_percent_of_their_mean": 8.1, "over_copper's_in_the_same_functional": {"r²SCAN": 3.03, "PBEsol": 2.91, "RPBE": 2.92, "r²SCAN with spin–orbit coupling": 3.08}}, "mean_resistivity_of_a_5_nm_line": {"range_across_methods_as_percent_of_their_mean": 6.4, "over_copper's_in_the_same_functional": {"r²SCAN": 2.58, "PBEsol": 2.49, "RPBE": 2.47, "r²SCAN with spin–orbit coupling": 2.61}}, "run_times": ["r²SCAN relaxation of the crystal, with a search for lower electronic states, in the DFT code (11 atoms): 476 s on 32 vCPUs (Intel Xeon).", "PBEsol relaxation of the crystal, with a search for lower electronic states, in the DFT code (11 atoms): 433 s on 32 vCPUs (AMD EPYC 9755).", "RPBE relaxation of the crystal, with a search for lower electronic states, in the DFT code (11 atoms): 593 s on 32 vCPUs (Intel Xeon).", "phonons and phonon-limited resistivity in the DFT code, with no result as it passed its time limit, 2 runs: 43,204 s each on 32 vCPUs (AMD EPYC, Intel Xeon).", "r²SCAN phonons and phonon-limited resistivity, in the DFT code (11 atoms): 709 s on one H100.", "PBEsol phonons and phonon-limited resistivity, in the DFT code (11 atoms): 26,578 s on 32 vCPUs (Intel Xeon).", "RPBE phonons and phonon-limited resistivity, in the DFT code (11 atoms): 24,443 s on 32 vCPUs (Intel Xeon).", "r²SCAN with spin–orbit coupling phonons and phonon-limited resistivity, in the DFT code (11 atoms): 6,706 s on one H100."]}